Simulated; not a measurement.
{"material": "amorphous La₂O₃", "nominal_atomic_percent": {"La": 40.0, "O": 60.0}, "how_its_cells_were_made": "The learned potential PET-MAD-S 1.6 cooled 6 melts of about 100 atoms (starting temperature 3900 to 4300 K) at 85 to 280 K/ps, with its pressure corrected to DFT's, to 45% of their starting temperature, and then to 300 K in a few ps. VASP, in r²SCAN+rVV10 without spin, then relaxed each glass's atoms and volume at 0 K. Springs kept the hot anions from pairing. So fast a quench leaves more disorder than a real glass has, and the composition may really crystallise or unmix.", "cell": "Number 5 of 6. One cell's values scatter about the glass's.", "atoms_in_the_cell": {"La": 40, "O": 60}, "structure": {"method": "A learned potential's quench, last relaxed in r²SCAN+rVV10 by our DFT code.", "cubic_cell_side_angstrom": 12.085, "positions_angstrom": {"La": [[1.25, 9.3, 5.35], [3.42, 6.59, 3.45], [9.96, 11.64, 0.93], [6.33, 10.14, 8.22], [3.27, 7.31, 7.37], [2.74, 5.99, 10.87], [0.89, 8.76, 1.13], [0.24, 8.33, 9.53], [8.59, 5.44, 4.18], [12.08, 6.04, 4.08], [11.08, 5.88, 0.57], [5.66, 3.7, 11.96], [3.85, 9.99, 2.99], [2.98, 10.78, 9.1], [5.53, 3.34, 3.51], [0.86, 0.13, 2.77], [7.36, 1.68, 6.53], [2.54, 3.83, 5.53], [8.95, 8.41, 10.87], [6.88, 0.48, 11.02], [9.23, 4.47, 9.93], [6.09, 5.02, 6.82], [3.6, 0.56, 0.16], [2.53, 3.67, 1.62], [10.53, 2.41, 4.25], [6.85, 12.03, 2.95], [6.5, 6.6, 1.29], [9.75, 11.28, 5.5], [6.26, 8.44, 5.12], [0.45, 2.19, 10.99], [0.2, 1.52, 7.18], [4.63, 9.23, 11.79], [9.36, 7.83, 7.15], [3.96, 0.48, 5.56], [9.1, 3.0, 1.12], [11.99, 5.22, 7.58], [9.78, 11.66, 9.27], [3.75, 2.7, 8.93], [9.73, 8.79, 3.3], [6.08, 6.84, 9.54]], "O": [[1.7, 9.27, 7.69], [11.23, 8.16, 11.65], [10.52, 6.53, 8.91], [5.56, 7.52, 7.15], [10.83, 1.42, 2.19], [3.27, 2.36, 4.0], [2.79, 3.69, 11.19], [1.43, 6.43, 8.97], [8.65, 10.77, 11.18], [3.74, 8.33, 5.07], [11.54, 10.36, 2.2], [10.81, 3.74, 11.71], [2.31, 11.17, 4.44], [10.99, 0.49, 11.01], [7.73, 6.7, 5.86], [8.81, 6.04, 11.66], [4.9, 11.18, 10.53], [1.54, 6.21, 5.99], [10.44, 4.44, 2.88], [4.72, 2.24, 1.41], [5.2, 11.18, 1.31], [2.3, 10.81, 1.38], [10.48, 9.56, 8.75], [7.55, 3.73, 5.33], [7.34, 4.3, 2.11], [8.74, 10.72, 2.91], [5.05, 5.93, 11.41], [2.49, 1.87, 6.97], [1.35, 5.97, 0.67], [5.39, 2.67, 7.22], [1.53, 8.08, 3.35], [7.85, 2.96, 11.18], [4.64, 8.01, 1.92], [9.97, 0.77, 7.22], [7.92, 9.78, 6.29], [8.69, 1.01, 4.59], [7.47, 0.08, 8.74], [6.7, 8.2, 11.66], [2.21, 0.81, 9.93], [7.68, 7.45, 3.15], [11.03, 7.28, 2.36], [8.01, 0.91, 1.06], [10.49, 6.0, 5.77], [5.53, 10.66, 4.35], [11.83, 3.16, 8.81], [10.92, 9.09, 5.34], [4.13, 5.21, 8.46], [4.57, 5.07, 4.96], [4.5, 8.68, 9.38], [4.43, 11.26, 7.45], [7.43, 5.07, 8.75], [1.61, 1.61, 1.02], [1.79, 4.78, 3.49], [11.73, 0.48, 4.96], [0.09, 3.37, 5.82], [7.79, 8.38, 8.92], [4.52, 4.99, 1.98], [5.08, 1.93, 10.64], [2.15, 8.69, 11.11], [5.94, 1.32, 4.7]]}}, "density": {"method": "The volume that VASP's r²SCAN+rVV10 gave after the learned potential's quench.", "known_error": "It was 4% from the measured density (root mean square) in 45 oxide glasses and dense films.", "g_per_cm3": 6.13}, "thermal_conductivity": {"method": "Calculated by the harmonic theory of Allen and Feldman, in r²SCAN+rVV10 without spin, by our plane-wave PAW DFT code. That relaxed the cell's atoms again at its volume, to 0.003 eV/Å, and found its force constants by perturbation theory, at 500 eV and Γ. They were interpolated to 4×4×4 wavevectors, with the long-ranged forces of the Born charges. A mode's diffusivity sums its couplings to the others by the heat flux, and we gave that sum's delta function a Gaussian's standard deviation of 0.77 meV, which is four spacings of the lower half of the modes. The modes have Bose–Einstein statistics, and the structure is frozen at every temperature. Anharmonicity, the long free paths of sound waves, any electrons' heat and a film's interfaces are left out.", "known_error": "It usually reads low, and it failed its check on films. For about 55 bulk oxide glasses at room temperature, it gave a median 0.8 of the measured value, and 0.65 to 1.1 for eight in ten. About a quarter of those were measured as diffusivities, which we multiplied by our own heat capacities. For 19 oxide and nitride films the median was 0.8 too, but that range was 0.5 to 1.6, and it predicted the changes between one laboratory's films no better than assuming none. In–Zn and In–Ga–Zn oxides read 0.45 to 0.75, and no oxide of Hf or Zr could be checked. Other temperatures are nearly unchecked, and the cold values can be much lower still, as Si₃N₄'s was at 100 K.", "at_300_k_w_per_m_k": 0.717, "along_x_y_and_z_at_300_k_w_per_m_k": [0.724, 0.713, 0.716], "by_temperature_w_per_m_k": {"100 K": 0.44, "150 K": 0.565, "200 K": 0.641, "250 K": 0.687, "300 K": 0.717, "400 K": 0.752, "500 K": 0.769, "600 K": 0.779}}, "dielectric_response": {"method": "Perturbation theory in r²SCAN+rVV10 by our DFT code, on a shifted 2×2×2 mesh, with the ions' part from the harmonic modes at Γ. One soft mode can dominate that part in a cell.", "known_error": "These weren't themselves checked against measurements. In 356 oxide cells both constants were a median 2% above those of a method in VASP, whose static constant erred by about 25% against measured oxides. That one was 1.6 to 1.8 times too high for five of nine films with much La or Zr, and only 0.4 to 0.6 of the four highest measured constants, those of Nb₂O₅, SrTa₂O₆, LaLuO₃ and a bismuth borate.", "electronic_dielectric_constant": 4.28, "static_dielectric_constant": 29.8, "mean_born_charges_e": {"La": 4.01, "O": -2.68}}, "notes_on_the_results": {"remarks": ["2 of the 6 melts showed Bragg peaks at first, and ended amorphous only when cooled again, faster."]}, "run_times": ["r²SCAN+rVV10 relaxation, perturbation theory with a field and Allen–Feldman sums in our DFT code (100 atoms): 747 s on 16 vCPUs (AMD EPYC)."]}